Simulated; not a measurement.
{"fragment": "Ir(hfac)(CO)2", "formula": "IrC7HO4F6", "covered_by": "CH3*, 10 in the cell, or 5.5 a nm²", "abbreviations": {"hfac": "hexafluoroacetylacetonate, C5HO2F6"}, "face": "Ir(211)", "about": "Part of a network of reactions for the thermal atomic layer deposition of Ir on itself. The slab was cut from the crystal at rev-vdW-DF2's lattice (a = 3.859 Å), and is 8.5 Å thick, with its lowest 50% of atoms held. It has (111) terraces three atoms wide, between (100) steps. In rev-vdW-DF2's tests of this slab with Cl, CO and an adatom, a finer k-mesh than the energies' moved an energy of adsorption by up to 0.008 eV (0.4%), a wider cell (where the site was the same) by 0.009 eV (0.5%), and more held layers by 0.02 eV (1.2%), where the percentages are of those energies' mean size.", "method": "Plane-wave PAW DFT in our DFT code. rev-vdW-DF2 made the structures and vibrations, from starts that learned potentials proposed, and r²SCAN+rVV10, optB88-vdW and RPBE are single points on those structures. optB88-vdW is close kin to rev-vdW-DF2, so their agreement shows little. RPBE has no dispersion, so it binds large fragments too weakly, to the slab and to each other. A star marks what is adsorbed. Energies are electronic, with no zero-point energy unless they say so. PET-MAD ran with D3 dispersion. The slab is Ir120, with its lowest 60 atoms held, in a cell of 1.82 nm² by 25 Å, with a dipole correction. Its k-mesh is 2×2 shifted for structures and 2×2 shifted for energies, which are extrapolated from a Gaussian smearing of 0.2 eV. Each energy had a search for lower electronic states. rev-vdW-DF2's also tested for a magnet, and the other methods have spin only where it found one. In a bond or a structure the slab's atoms are marked (s) and the layer's (l), and z is from the slab's highest atom under the layer alone. Atoms count as bonded within 1.22 times the sum of their covalent radii plus 0.1 Å, and hollows of different stacking aren't told apart. Wavenumbers are with the slab held still, so by the reduced mass the stretch of a bond to one of its atoms is too low, by up to about half where that atom is much the lighter. The layer is held still too, so the stretch of a heavy atom's bond to one of its light atoms can be several times too low. The layer's copies are spectators, and whatever the equation names is added to them. Every structure has that same count, which stay whole on the slab but are arranged anew, and its energy is taken against the layer alone, as its own search arranged it, which needn't be the lowest way. What is added can squeeze the spectators into the rest of a small cell, which can cost more than on a wide face at this coverage. Only a metal atom that is added, bare or in a complex, may bond to spectators, and not if one of its ligands is their like. Any other bond to one counts as another species, and so as another step. Whether such a layer would form, or last at a process's temperature, isn't tested here.", "the_layer_alone_in_rev-vdW-DF2": {"copies_by_their_bonds": {"C to 1 Ir": 8, "C to 2 Ir; H to 1 Ir": 2}}, "known_errors": ["Against 9 binding energies of H, O and small molecules on Ru, Rh and Ir, derived from measurements, the mean absolute error was 0.33 eV (29% of the mean size) in rev-vdW-DF2, 0.49 (43%) in r²SCAN+rVV10, 0.33 (29%) in optB88-vdW and 0.29 (25%) in RPBE. In rev-vdW-DF2, all of them were too strong. RPBE's error is mostly that of NH₃ and two alkanes, which it binds too weakly or not at all. In rev-vdW-DF2, 7 differences between them of over 0.2 eV (0.61 on average) were 25% off, and 100% had the right sign. So rev-vdW-DF2 missed our pass mark (0.2 eV and 25%, with differences under 50% off and 85% right in sign). Trends between faces are barely tested. No measured case had a halogen, a precursor or a large ligand, or was on Mo or a compound.", "In all 26 whole reactions that were checked against tabulated enthalpies (of metal halides, carbonyls and RuO₄), all four methods put the way from the gaseous precursor to the film too far uphill, by a mean 1.6 to 1.9 eV a molecule (47% to 57% of the mean size). Their spread doesn't show this error, and how it's shared among the steps is unknown.", "That check is of clean faces. Among spectators only two values were checked, water's binding among O on Ru and CO's barrier to burning among O on Rh (with 0.44 of a layer, against the measured 0.5), and the mean absolute error was 0.18 eV (20% of the mean size) in rev-vdW-DF2, 0.33 (37%) in r²SCAN+rVV10, 0.18 (21%) in optB88-vdW and 0.27 (30%) in RPBE. These are too few for a pass.", "A lower arrangement may exist. A fragment that is no step's reactant has seldom had such a start.", "Of 161 random states and tops on covered faces, a search twice as long from another seed found one lower by over 0.1 eV for 29 (18%), by 1.12 eV at most, and only a higher one for 25. It found one for 1 of the 2 that had none.", "In 14 random cases with no spin in the narrower cells, VASP's r²SCAN+rVV10 gave the saddles' heights over their two ends within 0.008 eV of this program's on average (1.0% of their mean size), and 0.04 eV at worst."], "search": "The learned potential PET-MAD relaxed 56 starts, and then 32 changes to the lowest. The starts brought the free molecule down onto the layer or into a hole in it, or took its poses from the clean face, so a lower form may lie behind a barrier. Some were set aside, as it broke up (4 starts). Another learned potential relaxed the lowest again. DFT relaxed 2 of the proposed structures.", "reaction": "Ir(hfac)(CO)2(g) → Ir(hfac)(CO)2*", "its_energy_eV": {"covered": {"rev-vdW-DF2": -2.65, "r²SCAN+rVV10": -3.39, "optB88-vdW": -2.71, "RPBE": 0.94, "range": "4.33 eV, 179% of their mean size (0.74 eV without RPBE)", "signs": "differ, but only by RPBE's"}, "clean": {"rev-vdW-DF2": -4.2, "r²SCAN+rVV10": -5.01, "optB88-vdW": -4.12, "RPBE": -1.64}}, "rise_from_the_clean_face_eV": {"rev-vdW-DF2": 1.55, "r²SCAN+rVV10": 1.62, "optB88-vdW": 1.42, "RPBE": 2.59, "range": "1.17 eV, 65% of their mean size (0.20 eV without RPBE)", "signs": "agree"}, "entrance": "PET-MAD pressed the molecule through the layer onto the slab and lifted it off in several ways, and DFT relaxed only the highest point of the lowest one or two, with the height of its centre held and springs that keep its bonds from stretching far, which can raise it. A point whose layer then moved by over 0.8 Å is passed over, so the easiest way in may be lower. It lay 3.5 Å from the slab, and at -0.50 eV against the free molecule in rev-vdW-DF2. So no clear barrier over the gas was seen, but the potential may hide one further in.", "in_rev-vdW-DF2": {"bonded": "Ir to 5 Ir; C to 1 Ir (×3); O to 1 Ir", "bonded_on_the_clean_face": "Ir to 5 Ir; C to 1 Ir (×4); O to 1 Ir", "bonds_to_the_slab_Å": {"Ir1–Ir(s)": [2.65, 2.69, 2.75, 2.75, 2.77], "C2–Ir(s)": [1.97], "O6–Ir(s)": [2.04], "C7–Ir(s)": [2.16], "C8–Ir(s)": [2.19]}, "own_bonds_Å": {"Ir1–C2": 2.15, "C2–O3": 1.18, "Ir1–C4": 1.87, "C4–O5": 1.16, "O6–C7": 1.34, "C7–C8": 1.47, "C8–C10": 1.45, "Ir1–O11": 2.19, "C10–O11": 1.24, "C10–C12": 1.56, "C12–F13": 1.34, "C12–F14": 1.36, "C12–F15": 1.36, "C7–C16": 1.53, "C16–F17": 1.35, "C16–F18": 1.36, "C16–F19": 1.36}, "bader_charge_e": -0.81, "bader_charges_e": {"Ir1": 0.46, "C2": 0.82, "O3": -1.07, "C4": 0.95, "O5": -1.11, "O6": -0.98, "C7": 0.59, "C8": -0.12, "C10": 0.92, "O11": -1.08, "C12": 1.75, "F13": -0.63, "F14": -0.63, "F15": -0.62, "C16": 1.74, "F17": -0.64, "F18": -0.61, "F19": -0.64}, "work_function_eV": {"the_layer_alone": 4.73, "with_it": 5.32}, "wavenumbers_cm-1": "40 47 51 59 65 77 84 93 100 103 113 119 126 149 157 188 197 215 225 246 276 299 345 381 402 416 432 445 462 475 481 497 503 510 551 570 618 676 695 725 783 822 935 1001 1057 1064 1081 1097 1129 1185 1212 1228 1382 1555 1809 1962 3116", "to_the_nearest_spectators_Å": ["H9–C(l) 2.30", "O5–H(l) 2.34", "F17–H(l) 2.42"], "structure_Å": "Ir1 0.00 0.00 0.82; C2 -1.85 0.43 1.82; O3 -2.15 0.38 2.96; C4 0.75 1.29 1.94; O5 1.14 2.07 2.69; O6 -2.33 -2.36 1.84; C7 -1.90 -3.62 1.95; C8 -0.46 -3.91 1.98; H9 -0.22 -4.85 2.47; C10 0.51 -2.89 2.33; O11 0.57 -1.67 2.12; C12 1.63 -3.41 3.28; F13 2.45 -2.43 3.67; F14 2.38 -4.37 2.66; F15 1.09 -3.98 4.38; C16 -2.80 -4.43 2.90; F17 -4.08 -4.45 2.48; F18 -2.79 -3.87 4.13; F19 -2.40 -5.72 3.04; Ir(s) 0.34 -1.35 -1.48; Ir(s) -0.21 1.36 -1.44; Ir(s) 2.23 0.45 -0.77; Ir(s) -1.89 -1.80 -0.07; Ir(s) -2.47 0.89 0.01; Ir(s) -1.31 -4.42 0.04; C(l) 0.37 -6.93 1.67; H(l) 3.27 2.98 2.35; H(l) -6.41 -4.90 1.96"}, "doubts": ["Some of these results are doubtful; see the notes after them."], "notes_on_the_results": {"doubts": ["In rev-vdW-DF2 1 of 4 starts of Ir(hfac)(CO)2* on the clean face didn't stay as they were. The lowest of those became Ir(hfac)(CO)* + CO*, 0.40 eV below the given state, which may be short-lived."]}, "run_times": ["a search for a fragment's layers with the learned potential PET-MAD (240 atoms): 7,688 s on 16 vCPUs (Intel Xeon).", "anneals by molecular dynamics, and relaxations with a learned potential, and not DFT (160 atoms): 109 s on one shared H100.", "relaxations with a learned potential, and not DFT, 2 runs (160 to 179 atoms): 1 to 2 s each on one shared H100.", "rev-vdW-DF2 relaxation of a slab in our DFT code, 6 runs (160 to 179 atoms): 364 to 970 s each on 16 vCPUs (AMD EPYC, Intel Xeon).", "rev-vdW-DF2 single point on a slab in our DFT code, with a search for lower electronic states, 6 runs (160 to 179 atoms): 77 to 1,383 s each on 16 vCPUs (AMD EPYC, Intel Xeon).", "a search for a fragment's poses with the learned potential PET-MAD (139 atoms): 3,022 s on 16 vCPUs (AMD EPYC).", "a search for a fragment's poses among spectators with the learned potential PET-MAD (179 atoms): 2,840 s on 16 vCPUs (AMD EPYC).", "r²SCAN+rVV10 single point on a slab in our DFT code, with a search for lower electronic states, 4 runs (160 to 179 atoms): 510 to 873 s each on 16 vCPUs (Intel Xeon).", "optB88-vdW single point on a slab in our DFT code, with a search for lower electronic states, 4 runs (160 to 179 atoms): 95 to 357 s each on 16 vCPUs (AMD EPYC, Intel Xeon).", "RPBE single point on a slab in our DFT code, with a search for lower electronic states, 4 runs (160 to 179 atoms): 69 to 242 s each on 16 vCPUs (AMD EPYC, Intel Xeon).", "rev-vdW-DF2 force constants of an adsorbate by finite differences in our DFT code, 4 runs (179 atoms): 934 to 2,763 s each on 16 vCPUs (AMD EPYC, Intel Xeon).", "rev-vdW-DF2 relaxation with a molecule's height held in our DFT code, with the learned potential PET-MAD choosing the steps, 2 runs (179 atoms): 1,051 to 1,053 s each on 16 vCPUs (AMD EPYC)."]}